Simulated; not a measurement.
{"step": "H in the O vacancy → the vacancy + H on a nearby anion, in a cell of charge +1", "site": "a vacancy of O", "place": "6.4 Å into the amorphous In₃GaZn₂O₈ from interface 1, amorphous In₃GaZn₂O₈ under amorphous HfO₂", "stack": "amorphous HfO₂ on amorphous In₃GaZn₂O₈", "series": ["the reactions of one O vacancy (at O65, a vacancy of O) in a stack of amorphous HfO₂ on amorphous In₃GaZn₂O₈, by the reagent", "the step H in the O vacancy → the vacancy + H on a nearby anion, in a cell of charge +1, at the O vacancy of amorphous In₃GaZn₂O₈ in a stack of amorphous HfO₂ on amorphous In₃GaZn₂O₈, by its depth at interface 1, amorphous In₃GaZn₂O₈ under amorphous HfO₂", "H in the O vacancy → the vacancy + H on a nearby anion, in a cell of charge +1, at the vacancy that O65 leaves in a stack of amorphous HfO₂ on amorphous InGa₃Zn₂O₈, and in stacks made from the same glass, by the channel's share of In among In and Ga"], "model": "The clean cell has 260 atoms and is 11.0 × 11.0 Å in the plane. It repeats 14 Å of amorphous In₃GaZn₂O₈ and 12 Å of amorphous HfO₂, with no vacuum. The periodic stack has 14 Å of amorphous In₃GaZn₂O₈ and 12 Å of amorphous HfO₂, with two abrupt interfaces and no hydrogen. Both glasses were melted and quenched together, with walls to keep their cations from mixing, on the learned potential NEP89, and then annealed on the learned potential PET-MAD, while a restraint kept the layers from polarising along the normal. This one was chosen from 8 that r²SCAN relaxed, by their energies, gaps, built-in fields and odd coordinations. It was quenched as InGaZnO₄, and In then replaced half of the Ga, evenly in depth and on the sites with more neighbours. r²SCAN aged it by keeping whichever of 812 local disturbances lowered it, and relaxed its atoms and its period at a fixed area. The glass rearranged on that replacement, with atoms moving by up to 2.3 Å, so a site may have other neighbours than in the InGaZnO₄ stack. The disorder of so small a cell leaves a built-in field of about 0.4 V/nm in the amorphous In₃GaZn₂O₈, in r²SCAN. It is one model of many possible local structures.", "method": "Plane-wave PAW DFT in our DFT code, with waves that fade out about a cutoff of 510 eV and end at 561, the one k-point (¼, ¼, ¼) and 0.01 eV of Gaussian smearing. A model of springs sketched routes for this step, with its possible partners and the sides from which they meet. A learned potential followed those, and proposed 4 routes. The meta-GGA r²SCAN took a single point at each one's top, and relaxed the ends of the lowest 2, with all atoms free in a fixed lattice. It ran a climbing-image nudged elastic band of five inner images on 1 of them. The screened hybrid HSE06 then relaxed that route's ends and band again. The values in the double range-separated hybrid HISS are single points on HSE06's structures. A charge's periodic images are removed by this study's own solution of Komsa and Pasquarello's model for layered dielectrics. A band edge is the bulk's in the same functional, lined up by the potential in its layer. Every functional's start, top and end were solved with a search for lower electronic states. This is one step at one site of one model, and another mechanism can be lower. The energies have no vibrations, tunnelling or temperature.", "known_errors": "Against 10 measured activation energies of H₂'s reaction with dangling bonds and of the H's loss, with zero-point terms, HSE06 was 0.35 eV off on average (16% of their size). That missed our marks, but beat predicting no change between like cases. The others' mean misses were: HISS 0.36 eV (17%), r²SCAN 0.39 eV (18%). At the Si and Ge of a channel, its barriers counted from H₂ in the gas were on average 0.33 eV too low (21%), and its energies to free an H atom 0.48 eV too high (18%). Some of the measured barriers count from H₂ dissolved in the oxide, which could move that first error by 0.1 eV (6%) either way. Those are all in Si, SiGe, SiC or SiO₂, and no other material's, passivant's or step's energy was checked. In 162 cases drawn at random, a wider search from another seed found a top over 0.1 eV lower in r²SCAN for 11, by up to 1.05 eV (65% of its barrier). In 124 cases, VASP's r²SCAN barrier on the same structures differed by 0.01 eV on average (0.9%).", "notes": ["The two paths differ in whether Zn49–O99 changes, so some of the functionals' spread may come from that."], "conventions": "The reaction energy is the end's less the start's. Each is this route's own local minimum, with the reactants or the products side by side, and their lowest form can lie well under it. Atoms keep their numbers in the clean stack, but for added ones and the site's own H, which follow those, and z runs across the layers. Each near atom is given in one periodic image, so a bond may cross the cell's edge. An IAO charge is an atom's charge in our DFT code's intrinsic atomic orbitals. This thin cell's gap is wider than the bulk's, so it can hold a carrier on atoms that it would leave in a thick layer.", "bonds_in_HSE06": {"broken": ["In9–O121", "Ga17–H261"], "formed": ["Zn49–O99", "O121–H261"]}, "barrier_eV": {"HSE06": 1.27, "HISS": 1.39, "r²SCAN": 1.32}, "reverse_barrier_eV": {"HSE06": 0.68, "HISS": 0.74, "r²SCAN": 0.54}, "reaction_energy_eV": {"HSE06": 0.6, "HISS": 0.65, "r²SCAN": 0.77}, "agreement_of_the_functionals": {"spread_of_the_barrier": "0.12 eV, or 9% of HSE06's barrier", "all_give_the_reaction_energy_one_sign": true}, "paths": {"HSE06": {"distance_along_it_angstrom": [0.0, 0.61, 1.29, 2.11, 2.54, 3.05, 3.46], "uncorrected_energy_eV": [0.0, 0.01, 0.37, 1.28, 0.76, 0.62, 0.6], "lengths_angstrom": {"In9–O121": [2.46, 2.6, 2.84, 2.82, 2.87, 3.03, 3.06], "In9–H261": [2.29, 2.21, 2.08, 2.17, 2.27, 2.31, 2.33], "Ga17–H261": [1.6, 1.59, 1.57, 1.73, 2.03, 2.2, 2.3], "Zn49–O99": [2.76, 2.21, 2.19, 2.2, 2.2, 2.21, 2.2], "O121–H261": [2.76, 2.69, 2.23, 1.37, 1.0, 0.97, 0.96]}}, "r²SCAN": {"distance_along_it_angstrom": [0.0, 0.54, 1.14, 1.7, 2.12, 2.48, 2.97], "uncorrected_energy_eV": [0.0, 0.14, 0.68, 1.32, 0.89, 0.8, 0.77], "lengths_angstrom": {"In9–O121": [2.39, 2.61, 2.75, 2.72, 2.79, 2.95, 2.99], "In9–H261": [2.29, 2.14, 2.09, 2.17, 2.25, 2.29, 2.34], "Ga17–H261": [1.59, 1.57, 1.56, 1.73, 2.02, 2.15, 2.28], "O121–H261": [2.76, 2.49, 1.99, 1.37, 1.0, 0.98, 0.97]}}}, "hydrogen's_vibrations_in_r²SCAN": {"moving_atoms_with_all_others_held": ["H261"], "harmonic_modes_per_cm": {"start": [623, 784, 1775], "top": ["1204i", 878, 1353], "end": [520, 817, 3405]}, "zero_point_energy_to_add_eV": {"barrier": {"H": -0.059, "D": -0.042}, "reverse_barrier": {"H": -0.156, "D": -0.11}, "reaction_energy": {"H": 0.097, "D": 0.068}}}, "rates": {"about": "Estimates as (kT/h) exp(−barrier/kT), with any zero-point term above, and with no entropy or tunnelling. They are for atoms that already lie as at that end, so the supply of a reactant isn't in them. A barrier under 0.15 eV has none, nor has a path with no top between its ends, or an end that is held or that lies over a dip. The isotope ratio is from the harmonic partition functions of the modes above. An error of 0.1 eV is a factor of 18 at 125 °C, and of 6 at 400 °C.", "forward at 125 °C": {"log10_per_second": {"HSE06": -2.4, "HISS": -3.9, "r²SCAN": -3.0}, "spread_in_decades": 1.5, "rate_over_that_with_D_for_every_moving_H": 1.9}, "forward at 400 °C": {"log10_per_second": {"HSE06": 4.1, "HISS": 3.2, "r²SCAN": 3.7}, "spread_in_decades": 0.9, "rate_over_that_with_D_for_every_moving_H": 1.6}, "reverse at 125 °C": {"log10_per_second": {"HSE06": 6.3, "HISS": 5.5, "r²SCAN": 8.1}, "spread_in_decades": 2.6, "rate_over_that_with_D_for_every_moving_H": 4.3}, "reverse at 400 °C": {"log10_per_second": {"HSE06": 9.2, "HISS": 8.8, "r²SCAN": 10.3}, "spread_in_decades": 1.5, "rate_over_that_with_D_for_every_moving_H": 2.5}}, "electrons_in_HSE06": {"gap of amorphous In₃GaZn₂O₈, eV": 2.26, "start": {"iao_charges": {"H261": -0.2, "Ga17": 0.86, "In9": 1.15, "In25": 1.23, "Zn48": 1.53, "O121": -0.94}}, "top": {"iao_charges": {"H261": 0.09, "Ga17": 0.66, "In9": 1.1, "In25": 1.22, "Zn48": 1.52, "O121": -0.9}, "localised orbitals over the valence edge of amorphous In₃GaZn₂O₈": [{"eV": 0.92, "spin": "both", "filling": 1.0, "largest_shares": {"H261": 0.21, "O121": 0.2, "Ga17": 0.15, "O122": 0.06}}]}, "end": {"iao_charges": {"H261": 0.34, "Ga17": 0.55, "In9": 0.93, "In25": 1.2, "Zn48": 1.53, "O121": -0.8}, "localised orbitals over the valence edge of amorphous In₃GaZn₂O₈": [{"eV": 1.15, "spin": "both", "filling": 1.0, "largest_shares": {"Ga17": 0.29, "In9": 0.1, "H261": 0.07, "O122": 0.06}}]}}, "ends_in_HSE06": {"start": [{"atom": "H261", "bonds_angstrom": {"Ga17": 1.6}}, {"atom": "Ga17", "bonds_angstrom": {"H261": 1.6, "O236": 1.835, "O245": 1.843, "O122": 1.855}, "bond_angles_degrees": [99.8, 101.8, 107.0, 111.4, 115.5, 118.8]}, {"atom": "In9", "bonds_angstrom": {"O132": 2.063, "O260": 2.101, "O250": 2.235, "O83": 2.243, "O218": 2.306, "O121": 2.464}}, {"atom": "In25", "bonds_angstrom": {"O245": 2.035, "O240": 2.072, "O66": 2.08, "O116": 2.279, "O69": 2.419}}, {"atom": "Zn48", "bonds_angstrom": {"O66": 1.927, "O80": 1.999, "O90": 1.999, "O132": 2.017}, "bond_angles_degrees": [82.8, 84.9, 86.5, 122.8, 128.3, 134.9]}, {"atom": "O121", "bonds_angstrom": {"Zn59": 1.983, "Ga19": 1.992, "In29": 2.229, "In9": 2.464}, "bond_angles_degrees": [92.2, 95.1, 95.4, 101.3, 118.8, 142.8]}], "end": [{"atom": "H261", "bonds_angstrom": {"O121": 0.965}}, {"atom": "Ga17", "bonds_angstrom": {"O245": 1.865, "O122": 1.932, "O236": 1.936}, "bond_angles_degrees": [92.5, 101.7, 105.8]}, {"atom": "In9", "bonds_angstrom": {"O132": 2.094, "O83": 2.134, "O260": 2.158, "O250": 2.274, "O218": 2.34}}, {"atom": "In25", "bonds_angstrom": {"O245": 2.014, "O240": 2.077, "O66": 2.085, "O116": 2.258, "O69": 2.425}}, {"atom": "Zn48", "bonds_angstrom": {"O66": 1.929, "O80": 2.002, "O132": 2.009, "O90": 2.014}, "bond_angles_degrees": [82.4, 85.7, 85.8, 121.9, 127.8, 136.0]}, {"atom": "O121", "bonds_angstrom": {"H261": 0.965, "Zn59": 2.035, "Ga19": 2.115, "In29": 2.139}, "bond_angles_degrees": [101.4, 108.1, 108.7, 111.4, 111.6, 115.4]}]}, "near_atoms_in_HSE06_angstrom": {"start": {"H261": [-1.22, 0.5, -0.76], "O121": [0.85, -0.34, 0.86], "Ga17": [0.01, 0.64, -1.76], "In9": [-1.52, -1.04, 0.91], "Zn59": [1.27, 1.59, 0.67], "O236": [1.37, 1.81, -1.35], "O122": [0.55, -1.02, -2.4], "O132": [-1.82, 0.74, 1.91], "O80": [-0.16, 2.74, 1.16], "O260": [-1.29, -2.61, -0.47], "Ga19": [1.05, -0.6, 2.82], "In29": [2.9, -1.06, 0.36], "O250": [-0.55, -1.6, 2.84], "Zn48": [-2.07, 2.36, 0.74], "O245": [-0.76, 1.53, -3.18], "O185": [3.28, -0.37, -1.53], "O209": [3.16, 1.51, 0.94], "O83": [-3.6, -0.91, 0.09], "O251": [2.53, -1.64, 2.41], "O104": [1.3, 1.17, 3.48], "O118": [-2.3, -1.53, -3.0], "O66": [-3.19, 2.55, -0.82], "In25": [-2.71, 1.92, -2.74], "O218": [-2.79, -2.65, 1.96], "Zn49": [1.7, 4.4, -6.38], "O99": [1.07, 3.52, -8.91]}, "top, those over 0.1 Å from the start": {"H261": [0.0, 0.0, 0.0], "O121": [1.02, -0.24, 0.88], "Ga17": [-0.02, 0.56, -1.64], "In9": [-1.67, -1.07, 0.88], "Zn59": [1.37, 1.73, 0.63], "O250": [-0.52, -1.58, 2.73], "O245": [-0.82, 1.42, -3.06], "O209": [3.22, 1.58, 0.97], "Zn49": [1.58, 4.38, -6.69], "O99": [1.01, 3.62, -8.67]}, "end, those over 0.1 Å from the start": {"H261": [0.61, -0.6, 0.3], "O121": [1.31, -0.22, 0.84], "Ga17": [-0.14, 0.54, -1.55], "In9": [-1.66, -0.95, 0.72], "Zn59": [1.41, 1.8, 0.59], "O122": [0.57, -1.09, -2.32], "O260": [-1.31, -2.71, -0.48], "Ga19": [1.18, -0.62, 2.91], "In29": [3.16, -1.16, 0.33], "O250": [-0.39, -1.5, 2.52], "O245": [-0.81, 1.41, -3.06], "O185": [3.41, -0.39, -1.54], "O209": [3.25, 1.63, 0.99], "O83": [-3.68, -0.95, 0.04], "O251": [2.63, -1.68, 2.44], "Zn49": [1.58, 4.36, -6.69], "O99": [1.01, 3.61, -8.67]}}, "run_times": ["r²SCAN relaxation in our DFT code (260 atoms): 135 s on 16 vCPUs (AMD EPYC).", "r²SCAN single point with a search for lower states in our DFT code, 4 runs (260 atoms): 209 to 316 s each on 32 vCPUs (AMD EPYC).", "sketches of the reaction's routes from a model of springs: 5 s on 2 vCPUs (AMD EPYC).", "searches for saddles and their ends with a learned potential, and not DFT (260 atoms): 68 s on one shared H100.", "r²SCAN single point in our DFT code, 4 runs (260 atoms): 86 to 121 s each on 16 vCPUs (AMD EPYC).", "r²SCAN relaxation of a reaction's end in our DFT code, 4 runs (260 atoms): 174 to 312 s each on 16 vCPUs (AMD EPYC).", "r²SCAN elastic band in our DFT code (260 atoms): 692 s on 32 vCPUs (Intel Xeon).", "HSE06 relaxation in our DFT code (260 atoms): 35 s on one H200.", "HSE06 single point with a search for lower states in our DFT code (260 atoms): 1,199 s on 32 vCPUs (AMD EPYC).", "HSE06 relaxation of a reaction's end in our DFT code, 2 runs (260 atoms): 32 to 33 s each on one H200.", "HSE06 elastic band in our DFT code (260 atoms): 139 s on one H200.", "HSE06 single point with a search for lower states in our DFT code, 3 runs (260 atoms): 63 to 65 s each on one H200.", "HISS single point with a search for lower states in our DFT code, 3 runs (260 atoms): 87 to 93 s each on one H200.", "HISS single point with a search for lower states in our DFT code (260 atoms): 1,479 s on 32 vCPUs (AMD EPYC).", "r²SCAN displacements of hydrogen in our DFT code, 3 runs (260 atoms): 361 to 465 s each on 16 vCPUs (AMD EPYC)."]}